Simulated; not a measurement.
{"formula": "ThCoGa", "space_group": "P-62m", "property": "surface energy and work function", "of": {"face": "(0 0 0 1)", "terminations": ["Co2Ga3, with Th3Co at 1.99 Å beneath it as cut", "Th3Co, with Co2Ga3 at 1.99 Å beneath it as cut"]}, "method": {"name": "r²SCAN on a slab", "program": "dft", "known_error": "In our r²SCAN tests, work functions were 0.2 eV too low on average and up to 0.7 (37 faces of 16 crystals), and five elements' mean surface energies within 21% of measurement; compounds' are untested."}, "notes": ["The slab has no spin, so any moment that Co would take up at the face is left out.", "The surface stress is rough: in our test on one face of a metal, it went from 0.8 to 1.9 N/m with the mesh and the thickness.", "The cut breaks 21.5 Th–Ga (3.15 to 3.22 Å), 14.3 Th–Co (2.88 Å) and 7.2 Co–Ga (2.55 Å) bonds per nm², for the two new faces together.", "The slab's two sides differ, so its energy and stress are their means, and any pair of numbers is in the order of the terminations.", "The slab is bare and stoichiometric. A learned potential (PET-OMat) chose its cut and starting positions, from which r²SCAN relaxed it, with its middle held. A reconstruction may have been missed, and no other thickness was tried.", "The values leave out spin–orbit coupling.", "The remaining notes are on the crystal's structure and ground state.", "r²SCAN puts the magnetic metals Cr, Fe and Co too low in energy beside many of their compounds, so one that has been made can seem unstable, most of all where that element is among its competing phases."], "structure": {"cell": {"a": 6.957, "c": 3.979}, "sites": [["Th", "3f", 0.4199, 0, 0], ["Co", "1a", 0, 0, 0], ["Co", "2d", "1/3", "2/3", 0.5], ["Ga", "3g", 0.7715, 0, 0.5]], "relaxed_in": "r²SCAN", "starting_structure": "a calculated one from the Open Quantum Materials Database", "slab": {"atoms": 27, "thickness_A": 11.9, "surface_cell": {"a": 6.96, "b": 6.96, "gamma": 120.0}}}, "values": {"mean_surface_energy_J_per_m2": 1.77, "work_function_eV": [4.38, 3.28], "mean_tensile_surface_stress_averaged_over_directions_N_per_m": 1.0, "outer_atoms_move_out_from_slab_middle_A": [{"Co": -0.19, "Ga": -0.06}, {"Th": -0.11, "Co": -0.21}]}, "ground_state": {"method": "r²SCAN", "program": "dft", "energy_above_hull_meV_per_atom": 25, "magnetic_order": "none"}, "notes_on_the_results": {"notes": ["The remaining notes are on the crystal's structure and ground state.", "The crystal lies 25 meV per atom above another structure of this formula, one built by analogy with a form of CeCoGa, in space group C2/m."]}, "run_times": {"this_property": ["The learned potential PET-OMat, first guess at the structure, which DFT may not use (9 atoms): 12 s on 4 vCPUs (Intel Xeon).", "The learned potential PET-OMat, screening and relaxations of candidate slabs, 3 runs (at most 112 atoms): from 19 s (1 face) to 4.5 min (11 faces) on 16 vCPUs, summing to 5.4 min.", "r²SCAN relaxation in a fixed cell, 3 runs (cell with vacuum): from 66 s (27 atoms, 36 k-points, 5 steps) to 2.9 min (36 atoms, 25 k-points, 6 steps) on 16 vCPUs (Intel Xeon), summing to 5.8 min.", "r²SCAN single point, 3 runs (cell with vacuum): from 34 s (27 atoms, 64 k-points) to 2.3 min (36 atoms, 49 k-points) on 16 vCPUs (Intel Xeon), summing to 4.9 min.", "r²SCAN single point, 3 runs (9 atoms): from 64 s (1,088 k-points) to 4.0 min (1,225 k-points) on 4 vCPUs (Intel Xeon), summing to 8.0 min.", "Together these used 4.8 vCPU-hours.", "These runs were for 3 cuts of its faces together."]}}